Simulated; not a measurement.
{"formula": "Ag2CdSiO4", "space_group": "I-4", "property": "Seebeck coefficient against doping and temperature", "of": {"carriers": "holes"}, "method": {"name": "Boltzmann equation at a constant relaxation time, on r²SCAN's bands with spin–orbit coupling", "program": "The DFT code and BoltzTraP2 26.3.1", "known_error": "In our tests on 18 doped crystals with gaps under 1 eV in r²SCAN, it missed 76 measured coefficients by 24 μV/K in the median, and nine in ten by under 100."}, "notes": ["BoltzTraP2 interpolated the bands from 126 k-points that symmetry leaves distinct, and misses further points near the edges by about 1 meV.", "The undoped values hang on the gap, and the coefficient above all on the assumption that electrons and holes have the same relaxation time.", "Each mass is that of one parabolic band with as many holes and the same conductivity or Seebeck coefficient. Those are of the holes alone, and count the undoped crystal's own among them.", "The values without an axis are for grains of all orientations side by side.", "While one sign of carrier conducts, the coefficient depends on how the relaxation time changes with energy, and not on its length. The second set of values has scattering in proportion to the density of states, which in doped crystals missed measurements by more, nearly always falling short, and sometimes had the wrong sign.", "The highest power factor is sought among the dopings of 10¹⁷ to 10²¹ per cm³ that give the coefficient the carriers' own sign, and leave the Fermi level within 0.5 eV of the gap.", "Doping only moves the Fermi level in the static crystal's bands, which is crude at 10²¹ per cm³. Phonon drag and polarons are left out, and whether the crystal can be so doped or so heated isn't calculated.", "The remaining notes are on the crystal's structure and ground state.", "r²SCAN puts Cu's and Ag's filled d levels too high, so such a compound's gap is typically 0.8 to 1.5 eV too narrow, and can close."], "caution": "Some of these results are doubtful; see the notes after them.", "structure": {"cell": {"a": 5.837, "c": 6.243}, "sites": [["Ag", "2a", 0, 0, 0], ["Ag", "2c", 0, 0.5, 0.25], ["Cd", "2b", 0, 0, 0.5], ["Si", "2d", 0, 0.5, 0.75], ["O", "8g", 0.1512, 0.3277, 0.5978]], "relaxed_in": "r²SCAN", "starting_structure": "a calculated one from the Alexandria database"}, "values": {"net_doping_per_cm3": [1e+18, 1e+19, 1e+20, 1e+21], "seebeck_coefficient_microvolt_per_K": {"300 K": [449, 337, 156, 42], "600 K": [-142, 123, 233, 87], "900 K": [-142, -103, 196, 124]}, "seebeck_coefficient_with_scattering_by_density_of_states_microvolt_per_K": {"300 K": [66, 278, 111, 2], "600 K": [-262, -235, 135, 18], "900 K": [-199, -209, -125, 36]}, "seebeck_coefficient_by_axis_microvolt_per_K": {"a": {"300 K": [465, 338, 156, 41], "600 K": [-107, 163, 233, 84], "900 K": [-120, -75, 210, 120]}, "c": {"300 K": [373, 336, 156, 45], "600 K": [-227, -18, 232, 101], "900 K": [-193, -175, 137, 143]}}, "conductivity_over_relaxation_time_1e18_per_ohm_m_s": {"300 K": [0.023, 0.21, 2.0, 15], "600 K": [0.36, 0.33, 1.8, 13], "900 K": [1.5, 1.3, 1.7, 10]}, "conductivity_over_relaxation_time_by_axis_1e18_per_ohm_m_s": {"a": {"300 K": [0.028, 0.26, 2.5, 19], "600 K": [0.39, 0.38, 2.2, 16], "900 K": [1.5, 1.4, 2.0, 13]}, "c": {"300 K": [0.012, 0.1, 0.97, 7.2], "600 K": [0.31, 0.22, 0.87, 6.6], "900 K": [1.3, 1.1, 0.95, 5.6]}}, "undoped_seebeck_coefficient_microvolt_per_K": {"300 K": -264, "600 K": -166, "900 K": -145}, "undoped_seebeck_coefficient_with_scattering_by_density_of_states_microvolt_per_K": {"300 K": -438, "600 K": -258, "900 K": -197}, "undoped_seebeck_coefficient_by_axis_microvolt_per_K": {"a": {"300 K": -215, "600 K": -136, "900 K": -124}, "c": {"300 K": -382, "600 K": -238, "900 K": -195}}, "undoped_conductivity_over_relaxation_time_1e18_per_ohm_m_s": {"300 K": 0.014, "600 K": 0.38, "900 K": 1.5}, "undoped_conductivity_over_relaxation_time_by_axis_1e18_per_ohm_m_s": {"a": {"300 K": 0.015, "600 K": 0.41, "900 K": 1.6}, "c": {"300 K": 0.012, "600 K": 0.34, "900 K": 1.3}}, "undoped_carriers_of_each_sign_per_cm3": {"300 K": 1.4e+17, "600 K": 4.1e+18, "900 K": 1.7e+19}, "fermi_level_below_the_valence_band_top_eV": {"300 K": [-0.1, -0.04, 0.04, 0.22], "600 K": [-0.17, -0.12, 0.0, 0.19], "900 K": [-0.22, -0.19, -0.07, 0.15]}, "conductivity_mass_in_electron_masses": {"300 K": [1.3, 1.4, 1.4, 1.9], "600 K": [1.5, 1.6, 1.6, 2.2], "900 K": [2.0, 2.0, 2.0, 2.7]}, "seebeck_mass_in_electron_masses": {"300 K": [1.4, 1.4, 1.4, 1.4], "600 K": [1.4, 1.4, 1.4, 1.5], "900 K": [1.5, 1.5, 1.5, 1.6]}, "highest_power_factor_over_relaxation_time_1e10_W_per_m_K2_s": {"300 K": 5.0, "600 K": 12, "900 K": 17}, "doping_at_that_power_factor_per_cm3": {"300 K": 1e+20, "600 K": 3e+20, "900 K": 6e+20}, "seebeck_coefficient_at_that_power_factor_microvolt_per_K": {"300 K": 138, "600 K": 150, "900 K": 155}, "gap_of_these_bands_eV": 0.24}, "ground_state": {"method": "r²SCAN", "program": "dft", "energy_above_hull_meV_per_atom": 73, "magnetic_order": "none"}, "notes_on_the_results": {"notes": ["The undoped crystal's own electrons and holes change the coefficient by 10 μV/K or more up to 10¹⁸ per cm³ at 300 K, up to 10¹⁹ at 600 K and up to 10²⁰ at 900 K, and the second set's often at heavier doping and lower temperature too. Those values, of which some even have their sign reversed, hang on the gap, and on giving electrons and holes the same relaxation time. r²SCAN usually makes a gap too narrow. HSE06 gives these bands a gap of 1.24 eV.", "The bands have a gap of 0.24 eV, against a gap of 0.25 eV without spin–orbit coupling.", "Within 0.3 eV of their top, the valence bands have maxima at the zone-boundary point k = (0, 0, 1) (one valley). Here k is in the reciprocal axes of the conventional cell. Valleys with a barrier of under 15 meV between them count as one."]}, "run_times": {"this_property": ["r²SCAN+SOC single point with band energies, 3 runs (8 atoms, 192 k-points): from 11 s (bands at 21 k-points) to 15 s (bands at 93 k-points) on 16 vCPUs (AMD EPYC), summing to 41 s.", "BoltzTraP2, band interpolation and Boltzmann transport (8 atoms, 8 bands, 126 irreducible k-points): 6 s on 4 vCPUs (AMD EPYC).", "BoltzTraP2, band interpolation and search for valleys (8 atoms, 8 bands, 126 irreducible k-points): 3 s on 4 vCPUs (AMD EPYC).", "Together these used 12 vCPU-minutes."]}}